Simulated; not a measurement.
{"formula": "C2H5Li2NO6S", "space_group": "Pna2_1", "property": "one free layer's structure and bands, and the energy to peel it off the crystal", "method": {"name": "r²SCAN+rVV10, with HSE06 for the gap that is marked so", "program": "dft", "known_error": "In our tests its exfoliation energies lay within the wide scatter of measurements for three crystals and 35% under the one measurement for a fourth, the gaps of 11 monolayers were on average a fifth narrower than tunnelling spectra give on a substrate (which itself narrows them), and the ionisation energies of three dichalcogenides were within 0.15 eV of the usual values on a substrate, so that with the narrow gaps their affinities came out 0.4 to 0.6 eV too large, while wide-gap BN's ionisation energy was 1.5 eV too small. Those tests were all without HSE06."}, "notes": ["Energies are for each Å² that the layer has in the crystal.", "The layers touch through hydrogen atoms and may be held by hydrogen bonds, which hold none of the crystals in our tests.", "Here k is in the reciprocal vectors of the layer's cell.", "The layer's values leave out spin–orbit coupling.", "The shortest contact between the crystal's layers is O–H.", "The layer was relaxed with about 14 Å of vacuum between its images, keeping its symmetry, and wasn't tested for distortions or unstable vibrations. Its cell is converged to about 0.3% by its stress, with any steps made between relaxations in fixed cells.", "The space group and the ground state are the bulk crystal's, as are the sizes of the errors in the later notes, though their warnings about the method hold for the layer too.", "The remaining notes are on the crystal's structure and ground state.", "The gap in r²SCAN+rVV10 is typically 20 to 30% too narrow, by our tests."], "caution": "Some of these results are doubtful; see the notes after them.", "structure": {"free_layer": {"layer_group_in_its_standard_setting": "p11a", "cell": {"a": 5.119, "b": 7.568, "gamma": 89.23}, "columns": ["element", "x", "y", "height_Å"], "atoms": [["Li", 0.0024, 0.4462, -0.884], ["Li", 0.0083, 0.0271, -0.883], ["Li", 0.5083, 0.5271, 0.883], ["Li", 0.5024, 0.9462, 0.884], ["C", 0.4773, 0.7255, -2.556], ["C", 0.1836, 0.7469, -2.451], ["C", 0.6836, 0.2469, 2.451], ["C", 0.9773, 0.2255, 2.556], ["O", 0.5249, 0.2384, -2.679], ["O", 0.093, 0.9039, -2.576], ["O", 0.0519, 0.6138, -2.24], ["O", 0.2248, 0.2346, -0.785], ["O", 0.6301, 0.0664, -0.719], ["O", 0.6354, 0.3859, -0.596], ["O", 0.1354, 0.8859, 0.596], ["O", 0.1301, 0.5664, 0.719], ["O", 0.7248, 0.7346, 0.785], ["O", 0.5519, 0.1138, 2.24], ["O", 0.593, 0.4039, 2.576], ["O", 0.0249, 0.7385, 2.679], ["N", 0.595, 0.8744, -3.298], ["N", 0.095, 0.3744, 3.298], ["H", 0.5749, 0.8587, -4.3], ["H", 0.7963, 0.8848, -3.05], ["H", 0.5095, 0.9951, -3.048], ["H", 0.5324, 0.6001, -3.014], ["H", 0.5601, 0.7256, -1.55], ["H", 0.0601, 0.2256, 1.55], ["H", 0.0324, 0.1001, 3.014], ["H", 0.0095, 0.4951, 3.048], ["H", 0.2963, 0.3848, 3.05], ["H", 0.0749, 0.3587, 4.3], ["S", 0.5032, 0.2327, -1.226], ["S", 0.0032, 0.7327, 1.226]], "relaxed_in": "r²SCAN+rVV10"}, "bulk_crystal": {"cell": {"a": 16.231, "b": 4.934, "c": 7.566}, "sites": [["Li", "4a", 0.1926, 0.2234, 0], ["Li", "4a", 0.2059, 0.2243, 0.4397], ["C", "4a", 0.0519, 0.7053, 0.6987], ["C", "4a", 0.0926, 0.4315, 0.7245], ["O", "4a", 0.0771, 0.7433, 0.2413], ["O", "4a", 0.0976, 0.3379, 0.8779], ["O", "4a", 0.1186, 0.3203, 0.5859], ["O", "4a", 0.1909, 0.4238, 0.2212], ["O", "4a", 0.1935, 0.8407, 0.0544], ["O", "4a", 0.2095, 0.8473, 0.3744], ["N", "4a", 0.0113, 0.7991, 0.8624], ["H", "4a", 0.015, 0.0127, 0.3423], ["H", "4a", 0.0055, 0.6923, 0.5947], ["H", "4a", 0.0354, 0.3291, 0.4013], ["H", "4a", 0.0521, 0.8076, 0.9657], ["H", "4a", 0.0983, 0.8545, 0.6604], ["S", "4a", 0.1669, 0.7144, 0.2241]], "relaxed_in": "r²SCAN+rVV10", "starting_structure": "a measured one from the Crystallography Open Database"}}, "values": {"exfoliation_energy_meV_per_Å2": 43.8, "exfoliation_energy_meV_per_atom": 48, "exfoliation_energy_without_relaxing_the_layer_meV_per_Å2": 78.1, "layer_band_gap_eV": 5.5, "layer_gap_is_direct": null, "layer_least_direct_gap_eV": 5.53, "layer_least_direct_gap_at": "Γ", "layer_band_gap_hse06_eV": 6.13, "layer_ionisation_energy_eV": 5.76, "layer_electron_affinity_eV": 0.26, "layer_magnetic_order": "none", "layer_thickness_between_outermost_nuclei_Å": 8.6, "layer_strain_when_freed_percent": {"least": -0.1, "greatest": 3.9}, "layer_spacing_in_the_crystal_Å": 8.12, "shortest_contact_between_layers_Å": 1.83}, "ground_state": {"method": "r²SCAN+rVV10", "program": "dft", "energy_above_hull_meV_per_atom": 57, "magnetic_order": "none"}, "notes_on_the_results": {"notes": ["The layer changes its shape when it's freed, with atoms moving by up to 1.3 Å.", "The layer's gap comes out indirect, with its valence top at a point near k = (0.18, −0.48) and its conduction bottom at Γ, but by under 0.1 eV, too little for the method to settle.", "In HSE06, by the DFT code, at the same positions and without spin–orbit coupling, the layer's gap is 6.13 eV, direct or nearly so. The crystal's gap in HSE06 is 7.32 eV.", "The lowest empty level lies so near the vacuum's that it may be a diffuse state, which spreads out from the layer's faces. Its depth, and so the gap and the affinity, can depend much on the functional."]}, "run_times": {"this_property": ["r²SCAN+rVV10 single point, 7 runs: from 11 s (34 atoms, 15 k-points, cell with vacuum) to 32 s (68 atoms, 30 k-points) on 16 vCPUs, summing to 2.1 min.", "r²SCAN+rVV10 relaxation in a fixed cell, 7 runs: from 12 s (34 atoms, 15 k-points, cell with vacuum, 7 steps) to 39 s (68 atoms, 30 k-points, 8 steps) on 16 vCPUs (AMD EPYC), summing to 2.5 min.", "r²SCAN+rVV10 single point with band energies, 3 runs (34 atoms, 15 k-points, cell with vacuum): from 22 s (bands at 17 k-points) to 36 s (bands at 45 k-points) on 16 vCPUs (AMD EPYC), summing to 81 s.", "HSE06 single point with band energies (34 atoms, 8 k-points, bands at 1 k-point, cell with vacuum): 28 s on 32 vCPUs (AMD EPYC).", "HSE06 single point (68 atoms, 8 k-points): 26 s on 16 vCPUs (AMD EPYC).", "Together these used 2.0 vCPU-hours."]}}